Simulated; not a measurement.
{"formula": "C13H11NNiO6", "space_group": "P-1", "property": "electric field gradients and quadrupole couplings", "method": {"name": "r²SCAN+rVV10", "program": "our DFT code", "known_error": "In our tests on 74 crystals, none a known magnet or with a U, 83 quadrupole couplings lay typically 10% from the measured ones, but small ones can be far off, and in four salts with nearly degenerate d orbitals Fe's Mössbauer splittings were mostly 1.6 to 3 times too large."}, "notes": ["The gradients are for atoms at rest. Vzz is the tensor's principal value of largest size. A coupling is the size of eQVzz/h, for the isotope's tabulated quadrupole moment Q (Stone, IAEA, INDC(NDS)-0833, 2021). A site's number counts its element's sites in the structure's order.", "The gradient at Ni is less sure than the known error says. In our repeats of gradients over 0.3 × 10²¹ V/m² that passed our other checks, our DFT code's and VASP's sizes differed by over a quarter at 17 of 48 sites of Ni and 12 of 44 of Ir, against 4% of all others.", "The gradients are those of the magnetic state, whose order, uneven filling of the orbitals or slight distortion can give a site a gradient or an asymmetry that the structure's symmetry forbids. Where it makes a site's atoms differ, the largest is given. An NQR line leaves out the hyperfine field of that order, which would split it.", "Our tests had no ²H, and no ¹⁴N in a molecule. Where water or a CH₃, NH₃ or NH₄ group turns, a measured coupling is an average, and can be far smaller.", "The remaining notes are on the crystal's structure and ground state.", "Without a U, the gap in r²SCAN+rVV10 of a compound with moments on an open d shell can be several times too narrow.", "r²SCAN+rVV10 can choose the wrong magnetic order, or give one to a crystal that really has none."], "caution": "Some of these results are doubtful; see the notes after them.", "structure": {"cell": {"a": 6.955, "b": 9.358, "c": 10.19, "alpha": 111.49, "beta": 101.48, "gamma": 95.69}, "sites": [["N", "2i", 0.0016, 0.1838, 0.4177], ["H", "2i", 0.0716, 0.5538, 0.7683], ["H", "2i", 0.0812, 0.4015, 0.964], ["H", "2i", 0.153, 0.822, 0.295], ["H", "2i", 0.2358, 0.9101, 0.9687], ["H", "2i", 0.2664, 0.5684, 0.4039], ["H", "2i", 0.2599, 0.6719, 0.0256], ["H", "2i", 0.2996, 0.8112, 0.6255], ["H", "2i", 0.302, 0.188, 0.4823], ["H", "2i", 0.3112, 0.9131, 0.2486], ["H", "2i", 0.3655, 0.9664, 0.8755], ["H", "2i", 0.4595, 0.6485, 0.7192], ["Ni", "2i", 0.0153, 0.9852, 0.7824], ["C", "2i", 0.0509, 0.4483, 0.671], ["C", "2i", 0.1366, 0.6191, 0.4249], ["C", "2i", 0.1559, 0.7528, 0.549], ["C", "2i", 0.1655, 0.2134, 0.0972], ["C", "2i", 0.1803, 0.2458, 0.5121], ["C", "2i", 0.2121, 0.3757, 0.6424], ["C", "2i", 0.2201, 0.4518, 0.0474], ["C", "2i", 0.2957, 0.3632, 0.1221], ["C", "2i", 0.3206, 0.6006, 0.0808], ["C", "2i", 0.39, 0.182, 0.7991], ["C", "2i", 0.4111, 0.4318, 0.7469], ["C", "2i", 0.4808, 0.4214, 0.2238], ["C", "2i", 0.4949, 0.339, 0.8167], ["O", "2i", 0.0206, 0.1562, 0.9848], ["O", "2i", 0.2024, 0.1598, 0.1947], ["O", "2i", 0.2024, 0.1515, 0.7607], ["O", "2i", 0.2105, 0.9255, 0.3068], ["O", "2i", 0.2449, 0.8974, 0.8714], ["O", "2i", 0.4995, 0.0924, 0.8302]], "relaxed_in": "r²SCAN+rVV10", "starting_structure": "a measured one from the Crystallography Open Database"}, "values": {"sites": {"N": {"Vzz_1e21_V_per_m2": -6.94, "asymmetry": 0.22, "Vzz_axis": "at 59° to its shortest bond (to C)", "isotope": "14N", "quadrupole_coupling_size_MHz": 3.43, "highest_NQR_line_MHz": 2.76}, "H1": {"Vzz_1e21_V_per_m2": 2.84, "asymmetry": 0.05, "isotope": "2H", "quadrupole_coupling_size_MHz": 0.196, "highest_NQR_line_MHz": 0.15}, "H2": {"Vzz_1e21_V_per_m2": 2.9, "asymmetry": 0.03, "isotope": "2H", "quadrupole_coupling_size_MHz": 0.2, "highest_NQR_line_MHz": 0.152}, "H3": {"Vzz_1e21_V_per_m2": 4.3, "asymmetry": 0.09, "isotope": "2H", "quadrupole_coupling_size_MHz": 0.297, "highest_NQR_line_MHz": 0.229}, "H4": {"Vzz_1e21_V_per_m2": 3.97, "asymmetry": 0.06, "isotope": "2H", "quadrupole_coupling_size_MHz": 0.274, "highest_NQR_line_MHz": 0.21}, "H5": {"Vzz_1e21_V_per_m2": 2.86, "asymmetry": 0.06, "isotope": "2H", "quadrupole_coupling_size_MHz": 0.197, "highest_NQR_line_MHz": 0.151}, "H6": {"Vzz_1e21_V_per_m2": 2.82, "asymmetry": 0.05, "isotope": "2H", "quadrupole_coupling_size_MHz": 0.195, "highest_NQR_line_MHz": 0.149}, "H7": {"Vzz_1e21_V_per_m2": 2.79, "asymmetry": 0.08, "isotope": "2H", "quadrupole_coupling_size_MHz": 0.193, "highest_NQR_line_MHz": 0.149}, "H8": {"Vzz_1e21_V_per_m2": 2.8, "asymmetry": 0.08, "isotope": "2H", "quadrupole_coupling_size_MHz": 0.193, "highest_NQR_line_MHz": 0.149}, "H9": {"Vzz_1e21_V_per_m2": 2.92, "asymmetry": 0.14, "isotope": "2H", "quadrupole_coupling_size_MHz": 0.202, "highest_NQR_line_MHz": 0.159}, "H10": {"Vzz_1e21_V_per_m2": 3.03, "asymmetry": 0.1, "isotope": "2H", "quadrupole_coupling_size_MHz": 0.209, "highest_NQR_line_MHz": 0.162}, "H11": {"Vzz_1e21_V_per_m2": 2.89, "asymmetry": 0.06, "isotope": "2H", "quadrupole_coupling_size_MHz": 0.2, "highest_NQR_line_MHz": 0.152}, "Ni": {"Vzz_1e21_V_per_m2": 0.77, "asymmetry": 0.73, "isotope": "61Ni", "quadrupole_coupling_size_MHz": 3.02, "highest_NQR_line_MHz": 1.64}, "C1": {"Vzz_1e21_V_per_m2": 3.48, "asymmetry": 0.08}, "C2": {"Vzz_1e21_V_per_m2": 2.91, "asymmetry": 0.05}, "C3": {"Vzz_1e21_V_per_m2": 2.88, "asymmetry": 0.84}, "C4": {"Vzz_1e21_V_per_m2": 3.67, "asymmetry": 0.31}, "C5": {"Vzz_1e21_V_per_m2": 2.92, "asymmetry": 0.77}, "C6": {"Vzz_1e21_V_per_m2": 2.61, "asymmetry": 0.35}, "C7": {"Vzz_1e21_V_per_m2": 3.43, "asymmetry": 0.06}, "C8": {"Vzz_1e21_V_per_m2": 2.8, "asymmetry": 0.36}, "C9": {"Vzz_1e21_V_per_m2": 3.28, "asymmetry": 0.14}, "C10": {"Vzz_1e21_V_per_m2": 3.55, "asymmetry": 0.3}, "C11": {"Vzz_1e21_V_per_m2": 2.48, "asymmetry": 0.37}, "C12": {"Vzz_1e21_V_per_m2": 3.02, "asymmetry": 0.08}, "C13": {"Vzz_1e21_V_per_m2": 2.47, "asymmetry": 0.41}, "O1": {"Vzz_1e21_V_per_m2": -15.2, "asymmetry": 0.48, "isotope": "17O", "quadrupole_coupling_size_MHz": 9.44, "highest_NQR_line_MHz": 2.72}, "O2": {"Vzz_1e21_V_per_m2": -11.9, "asymmetry": 0.59, "isotope": "17O", "quadrupole_coupling_size_MHz": 7.38, "highest_NQR_line_MHz": 2.09}, "O3": {"Vzz_1e21_V_per_m2": -11.7, "asymmetry": 0.7, "isotope": "17O", "quadrupole_coupling_size_MHz": 7.23, "highest_NQR_line_MHz": 2.01}, "O4": {"Vzz_1e21_V_per_m2": -13.0, "asymmetry": 0.89, "isotope": "17O", "quadrupole_coupling_size_MHz": 8.04, "highest_NQR_line_MHz": 2.17}, "O5": {"Vzz_1e21_V_per_m2": -11.6, "asymmetry": 0.94, "isotope": "17O", "quadrupole_coupling_size_MHz": 7.21, "highest_NQR_line_MHz": 1.93}, "O6": {"Vzz_1e21_V_per_m2": -12.2, "asymmetry": 0.67, "isotope": "17O", "quadrupole_coupling_size_MHz": 7.52, "highest_NQR_line_MHz": 2.1}}}, "ground_state": {"method": "r²SCAN+rVV10", "program": "our DFT code", "energy_above_hull_meV_per_atom": 163, "magnetic_order": "antiferromagnetic"}, "notes_on_the_results": {"notes": ["By Löwdin's projections, N's p orbital along the axis of Vzz holds 1.55 electrons, and the two across it 1.19 each on average. These counts move charge from anions to cations, so they compare only between sites with like neighbours, and to about 0.03 electron. In our tests such counts followed large changes of a gradient, but not always those of about 10%.", "Where the asymmetry is near 1, Vzz's sign and axis say little.", "The remaining notes are on the crystal's structure and ground state.", "Its volume ends 5% smaller than in the measured structure from which it began. The calculation leaves out thermal and zero-point expansion."]}, "run_times": {"this_property": ["Our DFT code, r²SCAN+rVV10 single point with electric field gradients (64 atoms, 80 k-points, spin-polarised): 3.6 min on 16 vCPUs (AMD EPYC).", "Our DFT code, r²SCAN+rVV10 single point (64 atoms, 80 k-points, spin-polarised): 4.1 min on 16 vCPUs (AMD EPYC).", "Together these used 2.0 vCPU-hours."]}}